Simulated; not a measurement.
{"step": "Al(CH3)3* → Al(CH3)2* + CH3*", "covered_by": "N(CH3)2*, 5 in the cell, or 3.6 a nm²", "face": "Al₃Ta(110)", "about": "Part of a network of reactions for the thermal atomic layer deposition of Al3Ta on itself. The slab was cut from the crystal at rev-vdW-DF2's lattice (a = 3.846, c = 8.550 Å), and is 8.1 Å thick, with its lowest 57% of atoms held and Al outermost. In rev-vdW-DF2 it had the lowest surface energy of 23 endings of 9 low-index faces that aren't polar, each in its smallest cell, at chemical potentials midway between those of the film's equilibria with its two neighbouring solids. In rev-vdW-DF2's tests of this slab with Cl, CO and an adatom, a finer k-mesh than the energies' moved an energy of adsorption by up to 0.01 eV (0.7%), a wider cell (where the site was the same) by 0.01 eV (0.6%), and more held layers by 0.04 eV (2.3%), where the percentages are of those energies' mean size.", "method": "Plane-wave PAW DFT in our DFT code. rev-vdW-DF2 made the structures and vibrations, from starts that learned potentials proposed, and r²SCAN+rVV10, optB88-vdW and RPBE are single points on those structures. optB88-vdW is close kin to rev-vdW-DF2, so their agreement shows little. RPBE has no dispersion, so it binds large fragments too weakly, to the slab and to each other. A star marks what is adsorbed. Energies are electronic, with no zero-point energy unless they say so. PET-MAD ran with D3 dispersion. The slab is Al66Ta18, with its lowest 48 atoms held, in a cell of 1.40 nm² by 27.5 Å, with a dipole correction. Its k-mesh is 2×2 shifted for structures and 3×3 for energies, which are extrapolated from a Gaussian smearing of 0.2 eV. Each energy had a search for lower electronic states. rev-vdW-DF2's also tested for a magnet, and the other methods have spin only where it found one. In a bond or a structure the slab's atoms are marked (s) and the layer's (l), and z is from the slab's highest atom under the layer alone. Atoms count as bonded within 1.22 times the sum of their covalent radii plus 0.1 Å, and hollows of different stacking aren't told apart. Wavenumbers are with the slab held still, so by the reduced mass the stretch of a bond to one of its atoms is too low, by up to about half where that atom is much the lighter. The layer is held still too, so the stretch of a heavy atom's bond to one of its light atoms can be several times too low. The layer's copies are spectators, and whatever the equation names is added to them. Every structure has that same count, which stay whole on the slab but are arranged anew, and its energy is taken against the layer alone, as its own search arranged it, which needn't be the lowest way. What is added can squeeze the spectators into the rest of a small cell, which can cost more than on a wide face at this coverage. Only a metal atom that is added, bare or in a complex, may bond to spectators, and not if one of its ligands is their like. Any other bond to one counts as another species, and so as another step. Whether such a layer would form, or last at a process's temperature, isn't tested here. Each reactant and product is at its lowest found, in a cell of its own with the whole layer. But Al(CH3)3* was sought by landing the free molecule, so a lower form may lie behind a barrier. A path may pass through such a form, and the values still count from the given one.", "the_layer_alone_in_rev-vdW-DF2": {"copies_by_their_bonds": {"N to 2 Al": 5}}, "search": "The learned potential PET-MAD began 18 scans and 40 guesses with the bonds half made, tried tops in 64 further arrangements of the spectators, and refined the lowest. A further search put DFT's top on the clean face among the spectators. DFT tried only the lowest few paths, and a lower one may exist. Moves between sites, of the spectators too, are taken to be faster than the step.", "known_errors": ["Against 15 barriers of small molecules on Ru, Rh, Ir and NiAl, derived from measurements (three are those of functionals that match molecular beams, one of them RPBE), the mean absolute error was 0.41 eV (46% of the mean size) in rev-vdW-DF2, 0.50 (55%) in r²SCAN+rVV10, 0.35 (39%) in optB88-vdW and 0.16 (18%) in RPBE. On average rev-vdW-DF2 put the 7 from the gas 0.56 eV (77%) too low, the 5 splittings on the surface 0.29 eV (31%) too low and the 3 recombinations 0.28 eV (22%) too high. In rev-vdW-DF2, 29 differences between them of over 0.2 eV (0.87 on average) were 58% off, and 86% had the right sign. So rev-vdW-DF2 missed our pass mark (0.2 eV and 25%, with differences under 50% off and 85% right in sign). RPBE met it. Trends between faces are barely tested. No measured case had a halogen, a precursor or a large ligand, or was on Mo or a silicide.", "In all 26 whole reactions that were checked against tabulated enthalpies (of metal halides, carbonyls and RuO₄), all four methods put the way from the gaseous precursor to the film too far uphill, by a mean 1.6 to 1.9 eV a molecule (47% to 57% of the mean size). Their spread doesn't show this error, and how it's shared among the steps is unknown.", "That check is of clean faces. Among spectators only two values were checked, water's binding among O on Ru and CO's barrier to burning among O on Rh (with 0.44 of a layer, against the measured 0.5), and the mean absolute error was 0.18 eV (20% of the mean size) in rev-vdW-DF2, 0.33 (37%) in r²SCAN+rVV10, 0.18 (21%) in optB88-vdW and 0.27 (30%) in RPBE. These are too few for a pass.", "A lower arrangement may exist. A fragment that is no step's reactant has seldom had such a start.", "Of 161 random states and tops on covered faces, a search twice as long from another seed found one lower by over 0.1 eV for 29 (18%), by 1.12 eV at most, and only a higher one for 25. It found one for 1 of the 2 that had none.", "In 14 random cases with no spin in the narrower cells, VASP's r²SCAN+rVV10 gave the saddles' heights over their two ends within 0.008 eV of this program's on average (1.0% of their mean size), and 0.04 eV at worst."], "outcome": "The top is a saddle that was converged on DFT's forces, with a negative curvature along its mode. DFT relaxations from its two sides gave the structures before and after it. Those could stop at 0.05 eV/Å, so either may be a shelf and no true minimum. The saddle's mode hardly changes the reacting Al–C distance, so it's mainly another motion, such as a turn, a slide or an approach to the slab.", "top_above_the_reactants_eV": {"covered": {"rev-vdW-DF2": 0.84, "r²SCAN+rVV10": 0.76, "optB88-vdW": 0.88, "RPBE": 1.53, "range": "0.77 eV, 77% of their mean size (0.12 eV without RPBE)"}, "clean": {"rev-vdW-DF2": 0.31, "r²SCAN+rVV10": 0.38, "optB88-vdW": 0.29, "RPBE": 0.27}}, "top_above_the_free_molecule_eV": {"covered": {"rev-vdW-DF2": 0.32, "r²SCAN+rVV10": 0.19, "optB88-vdW": 0.19, "RPBE": 1.81, "range": "1.62 eV, 258% of their mean size (0.13 eV without RPBE)", "signs": "agree"}, "clean": {"rev-vdW-DF2": -0.87, "r²SCAN+rVV10": -1.01, "optB88-vdW": -0.83, "RPBE": 0.01}}, "top_above_the_products_eV": {"covered": {"rev-vdW-DF2": 1.04, "r²SCAN+rVV10": 1.1, "optB88-vdW": 1.01, "RPBE": 1.04, "range": "0.09 eV, 9% of their mean size (0.09 eV without RPBE)"}, "clean": {"rev-vdW-DF2": 0.13, "r²SCAN+rVV10": 0.04, "optB88-vdW": 0.17, "RPBE": 0.26}}, "reaction_energy_eV": {"covered": {"rev-vdW-DF2": -0.2, "r²SCAN+rVV10": -0.34, "optB88-vdW": -0.13, "RPBE": 0.49, "range": "0.83 eV, 286% of their mean size (0.21 eV without RPBE)", "signs": "differ, but only by RPBE's"}, "clean": {"rev-vdW-DF2": 0.18, "r²SCAN+rVV10": 0.34, "optB88-vdW": 0.12, "RPBE": 0.01}}, "rise_of_the_top_from_the_clean_face_eV": {"rev-vdW-DF2": 1.18, "r²SCAN+rVV10": 1.2, "optB88-vdW": 1.02, "RPBE": 1.8, "range": "0.78 eV, 60% of their mean size (0.18 eV without RPBE)", "signs": "agree"}, "rates": {"about": "By transition-state theory, at kT/h over the highest in free energy of the top and the two sides, with no tunnelling, diffusion or count of equivalent paths. Where two fragments meet, a constant is per site, and is to be multiplied by both coverages. The adsorbate's atoms vibrate harmonically on a rigid slab, with imaginary modes and those under 50 cm⁻¹ raised to that, which understates the entropy of what is loosely bound. They leave out the layer's own vibrations and the entropy of its arrangements.", "°C": [200, 300, 400], "forward": {"rev-vdW-DF2_zero_point_change_to_the_top_eV": 0.01, "rev-vdW-DF2_prefactor_over_the_top_at_300_°C_per_s": "7.6e+09", "log10_rate_constant_per_s": {"rev-vdW-DF2": [0.9, 2.4, 3.5], "r²SCAN+rVV10": [1.7, 3.1, 4.1], "optB88-vdW": [0.5, 2.1, 3.2], "RPBE": [-6.5, -3.7, -1.7], "range": [8.2, 6.8, 5.8], "range_without_RPBE": [1.2, 1.0, 0.9]}}, "backward": {"rev-vdW-DF2_zero_point_change_to_the_top_eV": -0.03, "rev-vdW-DF2_prefactor_over_the_top_at_300_°C_per_s": "1.1e+13", "log10_rate_constant_per_s": {"rev-vdW-DF2": [2.3, 4.2, 5.5], "r²SCAN+rVV10": [1.6, 3.7, 5.1], "optB88-vdW": [2.6, 4.4, 5.8], "RPBE": [2.3, 4.2, 5.5], "range": [1.0, 0.7, 0.7], "range_without_RPBE": [1.0, 0.7, 0.7]}}, "from_the_gas": {"about": "Of an ideal gas that is trapped at every collision, and then either leaves or takes this step, on 15 sites a nm². It assumes a free way to where the path begins, which may be a ready hole in the layer, so the real chance may be orders of magnitude lower.", "collisions_per_site_and_s_at_10_Pa": [9500.0, 8600.0, 8000.0], "log10_chance_per_collision_if_the_way_in_is_free": {"rev-vdW-DF2": [-10.5, -9.7, -9.2], "r²SCAN+rVV10": [-9.2, -8.6, -8.2], "optB88-vdW": [-9.1, -8.6, -8.2], "RPBE": [-26.4, -22.8, -20.3], "range": [17.3, 14.2, 12.1], "range_without_RPBE": [1.4, 1.1, 1.0]}}}, "in_rev-vdW-DF2": {"apart": {"Al(CH3)3*": "it lies clear of the slab", "Al(CH3)2*": "Al to 2 Al and 1 Ta; C to 1 Al; Al to a spectator's N", "CH3*": "C to 1 Al"}, "along_the_path": {"before": {"eV_against_the_top_on_the_structures_mesh": -0.33, "parting_Al1–C10_Å": 2.03, "bonded": "Al to 2 Al and 1 Ta; C to 1 Al"}, "top": {"eV_against_the_top_on_the_structures_mesh": 0.0, "parting_Al1–C10_Å": 3.38, "bonded": "Al to 3 Al and 1 Ta; C to 1 Al"}, "after": {"eV_against_the_top_on_the_structures_mesh": -0.02, "parting_Al1–C10_Å": 3.4, "bonded": "Al to 3 Al and 1 Ta; C to 1 Al (×2)"}}, "at_the_top": {"bonds_to_the_slab_Å": {"Al1–Al(s)": [2.7, 2.74, 3.11], "Al1–Ta(s)": [2.76], "C10–Al(s)": [2.04]}, "own_bonds_Å": {"Al1–C2": 2.02, "Al1–C6": 2.05}, "bader_charge_e": -0.88, "bader_charges_e": {"Al1": 1.39, "C2": -0.69, "C6": -0.76, "C10": -0.67}, "work_function_eV": {"the_layer_alone": 3.1, "with_it": 3.58}, "wavenumbers_cm-1": "22 97 113 131 139 160 171 191 219 249 258 274 431 505 532 546 581 589 605 624 695 1143 1158 1185 1373 1380 1392 1394 1402 1410 2884 2905 2910 2966 2975 2978 2989 3004 3021", "to_the_nearest_spectators_Å": ["H4–H(l) 2.07", "H9–H(l) 2.09", "H3–H(l) 2.18"], "structure_Å": "Al1 0.00 0.00 1.29; C2 0.57 -1.37 2.66; H3 0.45 -2.45 2.49; H4 1.64 -1.19 2.89; H5 0.00 -1.13 3.58; C6 0.51 1.63 2.42; H7 1.44 1.36 2.93; H8 -0.31 1.64 3.17; H9 0.63 2.68 2.12; C10 -2.66 -1.90 2.13; H11 -3.57 -2.44 2.46; H12 -1.85 -2.25 2.79; H13 -2.82 -0.83 2.34; Ta(s) -0.87 0.00 -1.33; Al(s) 1.86 0.00 -1.21; Al(s) 0.49 -2.23 -0.22; Al(s) 0.53 2.21 -0.16; Al(s) -2.32 -2.17 0.14; H(l) 3.67 -0.81 2.86; H(l) 0.19 4.63 2.72; H(l) -0.65 -4.15 1.68"}}, "notes": ["Al(CH3)3* is bound differently on the clean face (Al to 2 Al and 1 Ta; C to 1 Al (×2)), so the two faces' values are of unlike states.", "On the clean face, the saddle's mode hardly changes the reacting Al–C distance, so it's mainly another motion, such as a turn, a slide or an approach to the slab.", "In RPBE the reactant lies above the free molecule at this structure, so barriers and rates from that state mean little there."], "doubts": ["Some of these results are doubtful; see the notes after them."], "notes_on_the_results": {"doubts": ["On PET-MAD 9 of 56 starts of Al(CH3)3* broke up, so it may split where it reaches the slab, as most of those starts put it in a ready hole in the layer. Its state is only the lowest that stayed whole.", "In rev-vdW-DF2 2 of 5 starts of Al(CH3)3* on the clean face didn't stay as they were. The lowest of those became Al(CH3)2* + CH3*, 0.03 eV above the given state, which may be short-lived.", "On a rigid slab the saddle has no imaginary mode, so its lowest one is left out of the rates.", "In rev-vdW-DF2 the minimum just after the top is shallow, and lies about 1.02 eV above the products' own states. The way on from there wasn't followed, so the barrier may be too low."]}, "run_times": ["a search for a fragment's layers with the learned potential PET-MAD (174 atoms): 5,022 s on 16 vCPUs (AMD EPYC).", "anneals by molecular dynamics, and relaxations with a learned potential, and not DFT (129 atoms): 74 s on one shared H100.", "relaxations with a learned potential, and not DFT (129 atoms): 1 s on one shared H100.", "rev-vdW-DF2 relaxation of a slab in our DFT code, 5 runs (129 atoms): 98 to 174 s each on 16 vCPUs (AMD EPYC).", "rev-vdW-DF2 single point on a slab in our DFT code, with a search for lower electronic states, 4 runs (129 to 142 atoms): 45 to 1,130 s each on 16 vCPUs (AMD EPYC, Intel Xeon).", "a search for a fragment's poses with the learned potential PET-MAD (97 atoms): 1,366 s on 16 vCPUs (Intel Xeon).", "a search for a step's saddles with the learned potential PET-MAD, 3 runs (97 to 142 atoms): 823 to 2,958 s each on 16 vCPUs (AMD EPYC, Intel Xeon).", "a search for a fragment's poses among spectators with the learned potential PET-MAD (142 atoms): 1,572 s on 16 vCPUs (AMD EPYC).", "rev-vdW-DF2 search for a saddle and its ends in our DFT code, with the learned potential PET-MAD choosing the steps, 2 runs (142 atoms): 796 to 858 s each on 16 vCPUs (AMD EPYC, Intel Xeon).", "r²SCAN+rVV10 single point on a slab in our DFT code, with a search for lower electronic states, 2 runs (129 to 142 atoms): 203 to 455 s each on 16 vCPUs (AMD EPYC, Intel Xeon).", "optB88-vdW single point on a slab in our DFT code, with a search for lower electronic states, 2 runs (129 to 142 atoms): 79 to 83 s each on 16 vCPUs (AMD EPYC).", "RPBE single point on a slab in our DFT code, with a search for lower electronic states, 2 runs (129 to 142 atoms): 44 to 99 s each on 16 vCPUs (AMD EPYC, Intel Xeon).", "rev-vdW-DF2 force constants of an adsorbate by finite differences in our DFT code, 3 runs (142 atoms): 402 to 1,744 s each on 16 vCPUs (AMD EPYC, Intel Xeon)."]}